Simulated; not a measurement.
{"formula": "CaFeCoAs2", "space_group": "I-4m2", "property": "band gap", "method": {"name": "HSE06, without phonons or spin–orbit coupling", "program": "dft", "known_error": "In our tests HSE06 closed several narrow gaps, of up to 0.3 eV, and an optical one of 0.75 eV. A zero can also be false where the real crystal has a lower symmetry."}, "notes": ["The run keeps the crystal's symmetry, so it could miss a gap that needs orbitals or charges to order.", "The remaining notes are on the crystal's structure and ground state.", "r²SCAN puts the magnetic metals Cr, Fe and Co too low in energy beside many of their compounds, so one that has been made can seem unstable, most of all where that element is among its competing phases.", "r²SCAN can give a metal moments that are too large, or that the real one lacks, and can choose the wrong order."], "structure": {"cell": {"a": 3.948, "c": 11.302}, "sites": [["Ca", "2a", 0, 0, 0], ["Fe", "2c", 0, 0.5, 0.25], ["Co", "2d", 0, 0.5, 0.75], ["As", "4e", 0, 0, 0.3643]], "relaxed_in": "r²SCAN", "starting_structure": "a calculated one from the Alexandria database"}, "values": {"band_gap_eV": 0.0}, "ground_state": {"method": "r²SCAN", "program": "dft", "energy_above_hull_meV_per_atom": 98, "band_gap_eV": 0.0, "magnetic_order": "antiferromagnetic"}, "run_times": {"this_property": ["HSE06 single point with band energies (10 atoms, 90 k-points, bands at 11 k-points, spin-polarised): 67 s on 16 vCPUs (AMD EPYC).", "HSE06 single point (10 atoms, 90 k-points, spin-polarised): 39 s on 16 vCPUs (AMD EPYC).", "Together these used 28 vCPU-minutes."]}}